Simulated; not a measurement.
{"formula": "SrAl3AmO7", "space_group": "Cmm2", "property": "effective masses", "method": {"name": "r²SCAN without spin–orbit coupling or phonons, as the bare bands' conductivity masses, averaged over each edge's carriers at 300 K", "program": "The DFT code and BoltzTraP2 26.3.1"}, "notes": ["A carrier's mass is the harmonic mean over directions.", "The distance to the next band is the least at one k-point, among the states within 0.1 eV of the edge.", "The masses are averaged over magnetic domains.", "The moments are held in their order, which a real crystal may have lost at 300 K. Another order, even of nearly the same energy, can halve or double a heavy mass.", "Values are capped at 50 mₑ. A heavier mass is only rough, and the interpolation's noise can make it far too light.", "In reality an actinide's 5f bands are much changed by spin–orbit coupling and by correlation, which are left out, so the figures for any edge that is made of them are only a rough guide.", "The remaining notes are on the crystal's structure and ground state.", "Nearly all the compounds of Am from which the hull is built are copies of like elements' compounds, so a missing competing phase is likelier than usual.", "A partly filled 5f shell has several states in r²SCAN, and a calculation can end in one that is up to 0.1 eV per atom above the lowest, with another gap and another ranking of the magnetic orders. In our tests against measurement, r²SCAN bound trivalent americium too weakly, by about 0.8 eV for each Am atom, and tetravalent by 0.4. So it can make americium divalent where it really isn't.", "The ground state's moments on americium are the spins alone, without the orbital moments that spin–orbit coupling brings. In trivalent americium, the usual kind, the orbital moment cancels the spin, so americium may really have no moment.", "r²SCAN puts the filled 5f levels of americium too high and the empty ones too low, so the real gap may be much wider than r²SCAN's, as it was by 1.5 to 2 eV in our tests of three dioxides.", "The ground state's band edges weren't searched for again with spin–orbit coupling, so its gap with that may be too wide. The ground state's two gaps alone don't show whether spin–orbit coupling has inverted the bands.", "With spin–orbit coupling a gap in r²SCAN is usually too narrow, unless the bands are inverted, so it needn't be nearer the real one than the gap without.", "r²SCAN can choose the wrong magnetic order, or give one to a crystal that really has none."], "caution": "Some of these results are doubtful; see the notes after them.", "values": {"electron_mass_mₑ": "over 50", "electron_masses_by_direction_mₑ": {"along c": "over 50", "along b": "over 50", "along a": "over 50"}, "electron_density_of_states_mass_mₑ": 21, "effective_density_of_conduction_states_at_300_K_per_cm3": 2.4e+21, "distance_to_the_next_conduction_band_of_its_spin_eV": 0.0, "hole_mass_mₑ": "over 50", "hole_masses_by_direction_mₑ": {"along a": "over 50", "along c": "over 50", "along b": "over 50"}, "hole_density_of_states_mass_mₑ": 23, "effective_density_of_valence_states_at_300_K_per_cm3": 2.8e+21, "distance_to_the_next_valence_band_of_its_spin_eV": 0.0}, "structure": {"cell": {"a": 11.062, "b": 11.134, "c": 5.19}, "sites": [["Sr", "4e", 0, 0.1615, 0], ["Al", "4c", 0.25, 0.25, 0.4942], ["Al", "4d", 0.1461, 0, 0.5298], ["Al", "4e", 0, 0.3584, 0.4528], ["Am", "4d", 0.3382, 0, 0.9782], ["O", "2a", 0, 0, 0.6494], ["O", "2b", 0, 0.5, 0.3052], ["O", "4d", 0.1548, 0, 0.1968], ["O", "4e", 0, 0.3697, 0.7879], ["O", "8f", 0.1254, 0.2903, 0.3054], ["O", "8f", 0.2164, 0.1233, 0.6871]], "relaxed_in": "r²SCAN", "starting_structure": "a guess, made by putting other elements into another crystal's structure, with its cell estimated from like compounds, by learned potentials and a fit to DFT's volumes"}, "ground_state": {"method": "r²SCAN", "program": "dft", "energy_above_hull_meV_per_atom": 13, "magnetic_order": "antiferromagnetic"}, "notes_on_the_results": {"notes": ["Electrons: 110 mₑ along c, 120 along b and 120 along a, with a harmonic mean of 120. Their density-of-states mass, with all bands and valleys, is 21.0 mₑ. At the edge's own wavevector, the next band of its spin lies 0.04 eV higher. Among the states within 0.1 eV of the edge, that vertical distance falls to zero.", "Holes: 66 mₑ along a, 120 along c and 1700 along b, with a harmonic mean of 120. Their density-of-states mass, with all bands and valleys, is 23.4 mₑ. At the edge's own wavevector, the next band of its spin lies 0.05 eV lower. Among the states within 0.1 eV of the edge, that vertical distance falls to zero.", "The gap of these bands, 0.81 eV, is well under HSE06's, 3.54, so their edges may be other states than the real ones, or have other shapes.", "The magnetic cell is twice as large as the crystal's primitive cell. That folds the bands, so the next band can be the same one, brought from another wavevector.", "A check of the slopes at some points suggests that the interpolation makes the electrons about 9% too heavy."], "on_the_method": {"known_error": "We have no test on magnets or on bands as narrow as its electrons' and holes', whose masses depend strongly on the functional, and whose real carriers often hop as small polarons."}}, "run_times": {"this_property": ["r²SCAN single point with band energies, 7 runs (48 atoms, 64 k-points, spin-polarised): from 2.0 min (bands at 1 k-point) to 15 min (bands at 160 k-points) on 16 vCPUs (Intel Xeon), summing to 61 min.", "BoltzTraP2, band interpolation and Boltzmann transport (48 atoms, 20 bands, 30 irreducible k-points): 6 s on 4 vCPUs (AMD EPYC).", "Together these used 16 vCPU-hours."]}}